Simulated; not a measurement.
{"formula": "BaGdCo2O5", "space_group": "P4/mmm", "property": "band gap", "method": {"name": "HSE06, without phonons or spin–orbit coupling", "program": "dft", "known_error": "In our tests HSE06 left no gap in two magnets that are measured to have one of about 1 eV or more."}, "notes": ["Those differ slightly, which adds to the error of any difference between the runs, and can by itself fail a check.", "The calculation keeps the crystal's symmetry, so it could miss a gap that needs orbitals or charges to order, or atoms to pair.", "The remaining notes are on the crystal's structure and ground state.", "r²SCAN+U can choose the wrong magnetic order, or give one to a crystal that really has none."], "caution": "Some of these results are doubtful; see the notes after them.", "structure": {"cell": {"a": 3.896, "c": 7.576}, "sites": [["Ba", "1a", 0, 0, 0], ["Gd", "1b", 0, 0, 0.5], ["Co", "2h", 0.5, 0.5, 0.2599], ["O", "1c", 0.5, 0.5, 0], ["O", "4i", 0, 0.5, 0.3097]], "relaxed_in": "r²SCAN+U (U = 2.3 eV on Co)", "starting_structure": "a calculated one from the Materials Project"}, "values": {"band_gap_eV": 0.0, "sizes_of_the_largest_moments_within_atomic_spheres_μB": {"Gd": 6.91, "Co": 2.24}}, "ground_state": {"method": "r²SCAN+U", "program": "dft", "energy_above_hull_meV_per_atom": 27, "band_gap_eV": 0.0, "magnetic_order": "ferrimagnetic", "kind_of_order_is_decided_in_this_method": false}, "notes_on_the_results": {"notes": ["Neither spin has a gap at the Fermi level in HSE06.", "HSE06's state is the lower of two that were found with the d or f orbitals filled differently, by 44 meV per atom.", "The remaining notes are on the crystal's structure and ground state.", "The magnetic order is undecided, since the lowest states are too close to rank with confidence.", "The magnetic order is in doubt, since the runs that ranked the orders may have filled the orbitals differently.", "The crystal comes out as a metal with its U, which suits insulators: a U favours moments, and an order of charges or orbitals that would open a gap can be missed."]}, "run_times": {"this_property": ["HSE06 single point with band energies, 2 runs (9 atoms, 128 k-points, bands at 5 k-points, spin-polarised): 3.1 to 3.9 min each on 16 vCPUs (AMD EPYC).", "PBEsol+U single point (9 atoms, 32 k-points, spin-polarised): 10 s on 4 vCPUs (AMD EPYC).", "PBEsol+U search for the lowest filling of the orbitals (9 atoms, 32 k-points, spin-polarised, light settings): 58 s on 4 vCPUs (AMD EPYC).", "PBEsol+U single point (9 atoms, 32 k-points, spin-polarised): 9 s on 4 vCPUs (AMD EPYC).", "Together these used 1.9 vCPU-hours."]}}